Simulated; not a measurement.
{"formula": "Ca3Mg2Cu", "space_group": "Cmcm", "property": "electric field gradients and quadrupole couplings", "method": {"name": "r²SCAN", "program": "dft", "known_error": "These runs use the DFT code's usual PAW data, as the ground state did."}, "notes": ["The gradients are for atoms at rest. Vzz is the tensor's principal value of largest size. A coupling is the size of eQVzz/h, for the isotope's tabulated quadrupole moment Q (Stone, IAEA, INDC(NDS)-0833, 2021). A site's number counts its element's sites in the structure's order.", "The gradients are those of the magnetic state, whose order, uneven filling of the orbitals or slight distortion can give a site a gradient or an asymmetry that the structure's symmetry forbids. Where it makes a site's atoms differ, the largest is given. An NQR line leaves out the hyperfine field of that order, which would split it."], "caution": "Some of these results are doubtful; see the notes after them.", "structure": {"cell": {"a": 9.427, "b": 11.339, "c": 6.445}, "sites": [["Ca", "4c", 0, 0.0827, 0.25], ["Ca", "8g", 0.1814, 0.7706, 0.25], ["Mg", "8e", 0.3429, 0, 0], ["Cu", "4c", 0, 0.3473, 0.25]], "relaxed_in": "r²SCAN", "starting_structure": "a calculated one from the Alexandria database"}, "values": {"sites": {"Ca1": {"Vzz_1e21_V_per_m2": -0.25, "asymmetry": 0.45, "isotope": "43Ca", "quadrupole_coupling_size_MHz": 0.249, "highest_NQR_line_MHz": 0.052}, "Ca2": {"Vzz_1e21_V_per_m2": 0.87, "asymmetry": 0.54, "isotope": "43Ca", "quadrupole_coupling_size_MHz": 0.861, "highest_NQR_line_MHz": 0.179}, "Mg": {"Vzz_1e21_V_per_m2": -0.78, "asymmetry": 0.57, "isotope": "25Mg", "quadrupole_coupling_size_MHz": 3.76, "highest_NQR_line_MHz": 1.07}, "Cu": {"Vzz_1e21_V_per_m2": -2.73, "asymmetry": 0.11, "Vzz_axis": "along c", "isotope": "63Cu", "quadrupole_coupling_size_MHz": 14.5, "highest_NQR_line_MHz": 7.28}}}, "ground_state": {"method": "r²SCAN", "program": "dft", "energy_above_hull_meV_per_atom": 119, "magnetic_order": "ferromagnetic", "kind_of_order_is_decided_in_this_method": false}, "notes_on_the_results": {"notes": ["At Ca1, Ca2 and Mg, a coarser mesh of k-points may change the gradient by up to a quarter, or by 0.04 × 10²¹ V/m² where it is small.", "The remaining notes are on the crystal's structure and ground state.", "The magnetic order is undecided, since a rougher run with opposed spins, which are slight within the atomic spheres, ended near or below parallel spins and wasn't followed up. DFT often gives a metal weak moments that the real one lacks, so this one's may not be real."]}, "run_times": {"this_property": ["r²SCAN single point with electric field gradients (12 atoms, 588 k-points, spin-polarised): 2.3 min on 16 vCPUs (Intel Xeon).", "r²SCAN single point with electric field gradients on a coarser k-mesh as a check (12 atoms, 288 k-points, spin-polarised): 6.7 min on 4 vCPUs (Intel Xeon).", "Together these used 64 vCPU-minutes."]}}